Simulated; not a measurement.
{"formula": "Y3Mg4Cu2", "space_group": "C2/m", "property": "plasma frequency and Fermi velocity", "method": {"name": "r²SCAN", "program": "The DFT code and BoltzTraP2 26.3.1", "known_error": "In our tests on 28 metals, its plasma frequencies missed the measured ones by 13% in the median and were mostly too high, most of all in the magnets Fe and FeSn, at 1.7 and 2.6 times the measured."}, "notes": ["BoltzTraP2 interpolated the bands from 2017 irreducible k-points. The sums over the Fermi surface are at 300 K, without spin–orbit coupling. The plasma frequency is Drude's, unscreened. All electrons are taken to have one mean free path λ, which isn't calculated. Correlations that make electrons heavier are left out."], "structure": {"cell": {"a": 15.6, "b": 3.627, "c": 7.595, "beta": 95.27}, "sites": [["Y", "2a", 0, 0, 0], ["Y", "4i", 0.1536, 0, 0.3782], ["Mg", "4i", 0.1965, 0, 0.847], ["Mg", "4i", 0.4517, 0, 0.324], ["Cu", "4i", 0.3655, 0, 0.9162]], "relaxed_in": "r²SCAN", "starting_structure": "a calculated one from the Alexandria database"}, "values": {"plasma_frequency_eV": 3.33, "rms_fermi_velocity_1e5_m_per_s": 4.06, "resistivity_times_mean_free_path_1e-16_ohm_m2": 19.8, "lowest_plasma_frequency_eV": 2.89, "highest_plasma_frequency_eV": 3.85, "resistivity_times_mean_free_path_along_best_axis_1e-16_ohm_m2": 14.9, "resistivity_times_mean_free_path_along_worst_axis_1e-16_ohm_m2": 25.2}, "ground_state": {"method": "r²SCAN", "program": "dft", "energy_above_hull_meV_per_atom": 98, "magnetic_order": "none"}, "notes_on_the_results": {"notes": ["The plasma frequency is 3.85 eV along b, 3.18 at 22° from [101] and 2.89 at 16° from [10−1], with a root mean square of 3.33. On their own k-mesh, these sums have 0.61 states per eV and atom at the Fermi level.", "The resistivity times λ is 14.9 × 10⁻¹⁶ Ω m² along b, 22.7 at 25° from the normal to the ab plane and 25.2 along [10−1], with a harmonic mean of 19.8."]}, "run_times": {"this_property": ["r²SCAN single point with band energies, 8 runs (9 atoms, 240 k-points): from 10 s (bands at 104 k-points) to 46 s (bands at 1,008 k-points) on 16 vCPUs, summing to 3.2 min.", "BoltzTraP2, band interpolation and Boltzmann transport, 4 runs (9 atoms): from 3 s (6 bands, 104 irreducible k-points) to 17 s (7 bands, 2,017 irreducible k-points) on 4 vCPUs (Intel Xeon), summing to 29 s.", "Together these used 53 vCPU-minutes."]}}